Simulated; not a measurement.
{"formula": "Ba2YScS5", "space_group": "Cmc2_1", "property": "piezoelectric response", "method": {"name": "r²SCAN+rVV10, from the Berry phases and stresses of strained cells, the Born charges and the vibrations at Γ, at 0 K, with the response to a field in r²SCAN", "program": "dft", "known_error": "In our tests of r²SCAN on three crystals like wurtzite, d₃₃ was 2 to 20% from the measured one, and a soft crystal's coefficients, or those whose electrons' and atoms' parts largely cancel, can be much further off."}, "notes": ["The coefficients are the independent ones of one domain, in Voigt's notation, with x along a and y in the plane of a and b. e is for a held strain, and d for a free crystal. Both change sign in the inverted crystal.", "The remaining notes are on the crystal's structure and ground state.", "The gap in r²SCAN+rVV10 is typically 20 to 30% too narrow, by our tests."], "structure": {"cell": {"a": 4.187, "b": 17.012, "c": 13.14}, "sites": [["Ba", "4a", 0, 0.1066, 0], ["Ba", "4a", 0, 0.1425, 0.3844], ["Y", "4a", 0, 0.2121, 0.673], ["Sc", "4a", 0, 0.4736, 0.2348], ["S", "4a", 0, 0.0517, 0.64], ["S", "4a", 0, 0.2832, 0.0375], ["S", "4a", 0, 0.3234, 0.3059], ["S", "4a", 0, 0.3726, 0.6905], ["S", "4a", 0, 0.4899, 0.9119]], "relaxed_in": "r²SCAN+rVV10", "starting_structure": "a calculated one from the Alexandria database"}, "values": {"largest_longitudinal_e_C_per_m2": 0.29, "largest_longitudinal_d_pC_per_N": 4.2, "largest_shear_d_pC_per_N": 8.4, "size_of_hydrostatic_d_pC_per_N": 3.8, "largest_longitudinal_g_mV_m_per_N": 35.7, "largest_thickness_coupling_k2_percent": 0.8, "largest_shear_thickness_coupling_k2_percent": 1.6, "largest_clamped_film_e31f_C_per_m2": 0.13, "largest_harvesting_figure_GPa": 0.15, "e_C_per_m2": {"e15": 0.24, "e24": 0.08, "e31": 0.08, "e32": 0.21, "e33": 0.24}, "d_pC_per_N": {"d15": 8.4, "d24": 2.5, "d31": -1.1, "d32": 0.9, "d33": 4.0}, "elastic_constants_GPa": {"C11": 93.7, "C12": 36.6, "C13": 38.4, "C22": 122, "C23": 34.7, "C33": 63.2, "C44": 31.2, "C55": 28.4, "C66": 33.5}}, "ground_state": {"method": "r²SCAN+rVV10", "program": "dft", "energy_above_hull_meV_per_atom": 56, "magnetic_order": "none"}, "notes_on_the_results": {"notes": ["The longitudinal e is largest in size along (x, y, z) = (0.64, 0.00, 0.77), at +0.29 C/m². Of that, +0.13 comes from the electrons with the atoms held, and +0.16 from the atoms' shifts, to which the vibration at 375 cm⁻¹ (54% Sc and 46% S, by kinetic energy) gives +0.09.", "A plate's most nearly longitudinal thickness vibration has a coupling k² of up to 0.8%, with the plate's normal along (x, y, z) = (0.44, 0.00, 0.90). Along it, the static permittivity with the cell held is 13.0, and the stiffness against stretching is 74 GPa. A shear thickness vibration's k² is up to 1.6%, with the normal along a. Its motion is along (x, y, z) = (0.00, 0.00, 1.00), with an e of 0.24 C/m² in size and a stiffness at zero field of 28.4 GPa. The static permittivity along that normal is 13.5.", "In a film that its substrate holds in the plane, the transverse coefficient e₃₁,f, which is the charge on its faces for a stretch in the plane, is up to 0.13 C/m² in size, with the film's normal along (x, y, z) = (0.68, 0.00, 0.74). With that normal, e₃₁,f is −0.13 C/m² for a stretch along (x, y, z) = (0.74, 0.00, −0.68), against +0.03 for one across that. Of the −0.13, −0.22 comes from the electrons with the atoms held, and +0.09 from the atoms' shifts, to which the vibration at 213 cm⁻¹ (95% S, by kinetic energy) gives +0.19. The harvesting figure e₃₁,f²/ε is up to 0.15 GPa, with the normal along (x, y, z) = (0.67, 0.00, 0.74), where the film's relative permittivity is 13.3.", "In size, the largest longitudinal d is 4.2 pC/N, along (x, y, z) = (0.51, 0.00, 0.86). The largest voltage coefficient g of a plate with electrodes on its faces, which is d over the free crystal's permittivity, both along its normal, is 35.7 mV m/N, along (x, y, z) = (0.47, 0.00, 0.88). The largest shear coefficient of any cut is 8.4 pC/N in size, with the field along a, and the shear in a plane that contains the field. The hydrostatic coefficient, which is the polarisation that an equal pressure on all sides gives, is 3.8 pC/N in size. For a field along the polar axis, in whichever sense gives the larger result, the least of the three principal strain coefficients is −1.1 pC/N."]}, "run_times": {"this_property": ["r²SCAN+rVV10 finite-difference Γ-point phonons with their ground state (18 atoms, 40 k-points): 6.0 min on 16 vCPUs (Intel Xeon).", "r²SCAN DFPT permittivity and Born charges with their ground state (18 atoms, 40 k-points, further k-points of its own for the field's response): 17 s on 16 vCPUs (AMD EPYC).", "r²SCAN+rVV10 single point with Berry-phase polarisation, 7 runs (18 atoms, 72 k-points): 12 to 43 s each on 16 vCPUs, summing to 3.0 min.", "Together these used 2.5 vCPU-hours."]}}